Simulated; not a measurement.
{"material": "amorphous B₅₁H₂₈N₂₁ at 2.017 g/cm³", "nominal_atomic_percent": {"B": 51.0, "H": 28.0, "N": 21.0}, "how_its_cells_were_made": "Learned potentials (NEPs) cooled 6 melts of about 124 atoms (starting temperature 3200 to 3400 K) at 7.1 to 30 K/ps, at the stated density. Of several coolings of each, the amorphous one of lowest energy was annealed by the learned potential PET-MAD. The amorphous ones were 5 from NEP89. VASP, in r²SCAN+rVV10 without spin, then relaxed each glass's atoms at 0 K. Springs hindered gas molecules from forming while it was hot. The density is an input. So fast a quench leaves far more dangling bonds than a real film has, and the composition may really crystallise or unmix.", "remarks": ["Some of these results are doubtful; see the notes after them."], "cell": "Number 2 of 5. One cell's values scatter about the glass's.", "atoms_in_the_cell": {"B": 65, "H": 35, "N": 26}, "structure": {"method": "A learned potential's quench, last relaxed in r²SCAN+rVV10 by our DFT code.", "cubic_cell_side_angstrom": 9.681, "positions_angstrom": {"B": [[5.48, 6.99, 3.02], [8.27, 4.21, 1.02], [0.75, 4.87, 3.19], [5.36, 3.32, 0.11], [1.28, 7.85, 7.92], [4.02, 0.74, 3.22], [2.8, 8.79, 0.13], [3.6, 5.35, 4.05], [7.8, 2.67, 0.62], [8.2, 0.22, 1.06], [7.47, 8.36, 3.09], [5.25, 3.45, 6.24], [3.77, 6.76, 3.14], [3.93, 2.5, 5.55], [6.98, 3.32, 6.65], [9.55, 5.56, 0.29], [4.91, 2.34, 7.54], [4.86, 4.99, 5.16], [1.11, 3.04, 8.67], [3.12, 1.57, 9.1], [2.95, 9.56, 4.37], [6.0, 3.2, 3.17], [1.34, 0.46, 4.31], [1.02, 0.48, 8.57], [5.94, 1.34, 3.3], [2.26, 7.44, 2.5], [8.48, 4.29, 8.25], [5.33, 0.01, 2.29], [7.35, 4.46, 3.8], [4.53, 3.96, 3.55], [5.8, 5.7, 1.67], [1.82, 3.28, 4.0], [7.02, 6.1, 9.25], [6.72, 0.83, 6.8], [4.92, 7.37, 9.54], [7.37, 5.92, 6.9], [1.22, 6.4, 3.71], [6.6, 8.09, 7.86], [4.83, 0.02, 8.48], [6.96, 4.42, 2.1], [0.27, 3.25, 2.99], [2.04, 4.96, 4.42], [8.82, 1.95, 7.64], [5.2, 4.06, 1.73], [7.35, 8.21, 5.58], [4.66, 6.66, 4.63], [3.12, 6.49, 1.38], [1.12, 6.25, 1.94], [2.3, 0.39, 2.79], [4.14, 0.91, 4.99], [2.35, 2.94, 5.74], [1.32, 1.88, 3.29], [8.86, 9.1, 7.33], [6.34, 5.85, 4.62], [2.94, 2.11, 2.66], [8.97, 4.24, 4.16], [2.51, 1.02, 5.72], [4.09, 5.32, 2.2], [6.09, 3.96, 4.8], [8.62, 7.45, 1.5], [7.11, 0.74, 4.41], [6.93, 5.93, 2.95], [0.37, 4.16, 1.55], [4.33, 2.29, 3.81], [1.15, 1.96, 5.1]], "H": [[0.06, 2.06, 5.54], [4.93, 0.19, 5.46], [1.95, 6.16, 6.82], [2.45, 0.46, 6.76], [9.3, 4.17, 5.3], [3.53, 3.55, 8.6], [3.06, 2.63, 1.59], [0.64, 7.07, 4.53], [1.25, 3.64, 0.92], [0.45, 9.36, 4.46], [1.64, 5.11, 5.54], [9.55, 1.63, 0.29], [7.41, 9.56, 0.25], [4.51, 7.46, 5.5], [6.21, 8.05, 1.49], [2.0, 3.51, 6.73], [3.04, 8.43, 4.64], [6.34, 1.4, 9.57], [2.94, 6.57, 8.13], [1.81, 4.0, 8.69], [9.42, 7.14, 6.72], [0.68, 5.32, 9.14], [4.86, 0.09, 1.22], [9.31, 9.39, 2.75], [5.63, 4.27, 9.08], [8.87, 2.99, 3.64], [8.11, 1.4, 4.45], [6.44, 0.96, 5.5], [9.29, 1.84, 1.84], [6.15, 1.04, 2.03], [8.28, 6.36, 5.14], [4.65, 4.73, 6.48], [1.12, 8.88, 1.47], [8.84, 6.69, 3.41], [7.81, 7.56, 0.63]], "N": [[5.88, 6.4, 0.37], [8.56, 9.05, 2.13], [5.45, 1.0, 7.59], [8.02, 6.95, 2.85], [2.08, 8.89, 1.82], [2.14, 6.81, 7.56], [5.45, 8.39, 8.59], [7.11, 6.76, 7.97], [0.12, 6.81, 1.03], [8.14, 5.14, 9.42], [7.38, 6.63, 5.56], [4.08, 2.71, 8.76], [6.06, 8.33, 2.46], [3.69, 0.29, 9.3], [7.4, 8.93, 4.44], [8.79, 1.54, 0.97], [1.69, 1.73, 8.94], [0.01, 7.98, 7.21], [9.4, 3.14, 8.24], [6.53, 2.35, 0.15], [9.4, 0.62, 7.88], [3.57, 7.45, 0.32], [7.66, 4.54, 7.08], [7.34, 9.02, 6.92], [7.58, 2.05, 6.96], [1.57, 8.88, 8.9]]}}, "density": {"method": "It's an input.", "g_per_cm3": 2.02}, "pressure": {"method": "The static pressure at that density, in r²SCAN+rVV10 by our DFT code.", "known_error": "It was within 1.5 GPa of VASP's in 19 films. It depends on the quench, and isn't a prediction of a deposited film's stress.", "gpa": 2.2}, "thermal_conductivity": {"method": "Calculated by the harmonic theory of Allen and Feldman, in r²SCAN+rVV10 without spin, by our plane-wave PAW DFT code. That relaxed the cell's atoms again at its volume, to 0.003 eV/Å, and found its force constants by perturbation theory, at 500 eV and the k-point (¼, ¼, ¼). They were interpolated to 4×4×4 wavevectors, with the long-ranged forces of the Born charges. A mode's diffusivity sums its couplings to the others by the heat flux, and we gave that sum's delta function a Gaussian's standard deviation of 2.1 meV, which is four spacings of the lower half of the modes. The modes have Bose–Einstein statistics, and the structure is frozen at every temperature. Anharmonicity, the long free paths of sound waves, any electrons' heat and a film's interfaces are left out.", "known_error": "It failed its check, and can read far too low. For 17 films of silicon nitride, silicon and carbon at room temperature, it gave a median 0.7 of the measured value, and 0.4 to 1.0 for eight in ten. It told them apart no better than one constant does. Hydrogenated silicon came out at a third of the measured value, and a bulk diamond-like carbon at under a tenth. Three carbon films read 0.8 to 1.5 at room temperature, and 0.4 to 0.9 at 100 K.", "cautions": ["Some of these results are doubtful; see the notes after them."], "at_300_k_w_per_m_k": 1.11, "along_x_y_and_z_at_300_k_w_per_m_k": [1.14, 1.36, 0.816], "by_temperature_w_per_m_k": {"100 K": 0.355, "150 K": 0.58, "200 K": 0.786, "250 K": 0.962, "300 K": 1.11, "400 K": 1.32, "500 K": 1.45, "600 K": 1.54}, "notes_on_the_results": {"cautions": ["In this cell, halving or doubling the Gaussian changes the value at 100 K by 22%."]}}, "dielectric_response": {"method": "Perturbation theory in r²SCAN+rVV10 by our DFT code, on a shifted 2×2×2 mesh, with the ions' part from the harmonic modes at Γ. One soft mode can dominate that part in a cell.", "known_error": "These weren't checked against measurements, and defect levels in a quenched cell's gap can inflate them. In 16 cells the electronic constant was a median 7% above that of a method in VASP, and the static one 11%.", "electronic_dielectric_constant": 5.79, "static_dielectric_constant": 8.09, "mean_born_charges_e": {"B": 0.85, "H": -0.04, "N": -2.07}}, "notes_on_the_results": {"remarks": ["1 of the 6 melts ended with crystallites or stacked layers, and is left out."]}, "run_times": ["r²SCAN+rVV10 relaxation, perturbation theory with a field and Allen–Feldman sums in our DFT code (126 atoms): 556 s on 16 vCPUs (AMD EPYC)."]}